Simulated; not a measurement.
{"reaction": "[NbO(OH)₃(H₂O)₂] + NH₃ ⇌ [NbO(NH₃)(OH)₃(H₂O)] + H₂O", "what": "Exchange of hydroxide, oxide or water for NH₃, to give Nb(V) with 1 × ammonia, at a net charge of 0", "ligand": {"name": "ammonia", "as_a_neutral_molecule": "NH₃", "SMILES_without_its_movable_protons,_and_with_its_donors_numbered": "[NH3:1]"}, "about": "An equilibrium in water at 25 °C and infinite dilution, of the sort that decides what wet etches, cleans and polishes dissolve and keep in solution. A complex here has one central atom, and is given in its lowest form found, with whatever number of bound waters that has. Ions and ligands are crossed to fill series, so many of these species would really precipitate, polymerise or react further, or form too slowly to be seen, and none of that is considered.", "series": ["Exchange of hydroxide, oxide or water for NH₃, to give M(V) with 1 × ammonia, at a net charge of 0", "Exchange of hydroxide, oxide or water for L, with a charge of 0, to give Nb(V) with 1 × L, at a net charge of 0", "Exchange of hydroxide, oxide or water for NH₃, to give Nb(V) with n × ammonia, at a net charge of 0", "Exchange of hydroxide, oxide or water for NH₃, to give Nb(V) with 1 × ammonia, at a net charge of q"], "method": {"solvent": "There are two models of the water, both inside a continuum. The fuller one gives each solute 12 explicit outer waters, beyond any that are bound to its centre. The other has no outer waters. The continuum has no hydrogen bonds, and hydrates small or highly charged ions too weakly, so without outer waters a reaction that neutralises charge is often too favourable by many powers of ten.", "structures": "The learned potential OrbMol-v2, with a cheap continuum and corrections from DFT, searched the number of bound waters, the donors, the protons' places, the shape and the conformation. The lowest forms were then relaxed in B3LYP-D4 by PySCF, in C-PCM water with SMD's radii, with def2-SVP on H to F, def2-TZVP on heavier atoms (less the main groups' f functions), and diffuse functions on N, chalcogens and halogens. They were ranked by their free energy in ωB97M-V, the main method, less 8 kJ/mol for each bound water, which is our estimate of its gain from outer waters. The lowest was given outer waters, as were any close second and any likely form with one or two more bound waters, which may last only among outer ones. The lowest of those was then taken, by that method and the potential's vibrations, or by DFT's own where those were in doubt. It's used in every method. The model with no outer waters uses the form from which that cluster was begun, which needn't be its own lowest. Except under its clusters, a species is described below as it is with no outer waters.", "outer_waters": "The learned potential searched about 250 arrangements of the outer waters on that form, and B3LYP-D4 relaxed the whole of the likeliest cluster in which the solute keeps its protons and ligands. Its vibrations are from one-sided differences of DFT's forces, less the potential's estimate of their anharmonic error. A solute X has the chemical potential of X(H₂O)₁₂, less that of (H₂O)₁₂ at a twelfth of the liquid's concentration. One minimum so stands for the liquid's many arrangements. Bound waters may come off as it relaxes, which leaves more than 12 outer ones, and those further ones are subtracted at water's own chemical potential. The solute's conformation isn't searched again among the waters, so it may keep an inner hydrogen bond that they would really open. A free ligand, or an ion with only water's ligands, usually has the mean of two or three independent searches. Any CCSD(T) value with outer waters is ωB97M-V's, plus what CCSD(T) changes in the reaction without them, in which each proton is for this counted as H₃O⁺ less H₂O. There is none if a species has another form among the waters.", "free_energies": "All methods share the terms for nuclear motion: a rigid rotor with B3LYP-D4's unscaled harmonic vibrations, from differences of its forces, with Grimme's free-rotor entropy for modes under about 100 cm⁻¹. Small imaginary wavenumbers, which waters' nearly free turns often give, count as real. The terms include the spin's multiplicity and the symmetry number, which for a complex and its clusters is that of its donors on the nearest ideal polyhedron, halved if it's chiral and its ligand isn't. A linear complex has the whole molecule's, if that is larger. Other forms, conformers and orbital degeneracy aren't counted. Solutes are at 1 mol/L, and water is the pure liquid.", "stand_ins": "So it searched again, with a closed-shell element standing in for the centre, for the outer waters of [NbO(OH)₃(H₂O)₂], and for the outer waters of [NbO(NH₃)(OH)₃(H₂O)]. DFT relaxed both results with the real element, and the second was taken if it was clearly lower or a new form.", "energies": "Final energies are single points by PySCF, in the def2-TZVPD basis with density fitting, in SMD's continuum of water at 25 °C, with SMD18's radii for Br and I and at least 2 Å for each metal. Elements past Kr have def2's scalar-relativistic core potentials, and there is no other relativity, no spin–orbit coupling and no counterpoise correction. The second continuum is C-PCM, with 1.2 times the van der Waals radii (1.32 Å for H, and at least 2.4 Å for metals) and no surface tensions. The values in a vacuum are on the same structures. There most ions with two or more negative charges don't bind their last electrons, which only the basis holds in. CCSD(T) is a composite estimate of its basis limit in a vacuum, with ωB97M-V's solvation energy added: Hartree–Fock in quadruple zeta, MP2's correlation extrapolated from triple and quadruple zeta (both by PySCF), and Psi4's DLPNO-CCSD(T) less its local MP2 in triple zeta, with its normal cut-offs, but for a tight one on pairs and looser ones on triples. The bases are jun-cc-pV(n+d)Z for H, B to F and Al to Cl, cc-pwCVnZ for the d block, and aug-cc-pwCVnZ less its highest diffuse shell for the heavier p block, with core potentials from Cu on. The d block's outer cores and the heavier p block's d shells are correlated, and other cores are frozen. On 14 small reactions of ours, the local approximation was 0.014 eV (0.6% of their mean size) from canonical CCSD(T) on average, and at most 0.04 eV (3%), and bound every complex a little too weakly. The local approximation can err more for a metal's oxo ions than for other species. On seven such reactions it was within 0.04 eV of canonical CCSD(T) for four, and off by 1.0, 2.2 and 2.3 powers of ten for the rest, the last being for HMnO₄'s pKa with no outer waters, which it puts at −2.0 against the canonical −4.3 (about 50% off).", "water": "With outer waters, a water molecule's chemical potential is the step from (H₂O)₁₂ to (H₂O)₁₃, by the means of about 16 searches of each. Without them, it's that of one molecule in the continuum, at 55.34 mol/L.", "properties": "Charges, spins and Wiberg's bond orders are of ωB97M-V's orbitals in SMD, in intrinsic atomic orbitals that are built on the free atoms' Hartree–Fock orbitals. The frontier levels are that calculation's too, where the lowest empty one is often a diffuse state, and the dipole is about the centre of mass.", "tests": "Of 464 species that were searched again with twice the starts, 13 came out over 14 kJ/mol lower with outer waters, which is 2.5 powers of ten in a constant, and 13 as much higher. The largest fall was 25 kJ/mol. Of 925 searches of outer waters on ions that had several, 1 ended over 25 kJ/mol above their middle one, or the lower of two. Such a stray is left out, but wouldn't be noticed in a complex with a ligand, which nearly always has only one. In 189 reactions with no outer waters, ωB97M-V/def2-QZVPPD was 2.9 kJ/mol from the main method on average (4.2% of their free energies' mean size). In 189 reactions with no outer waters, ωB97M-V by Psi4 was 0.9 kJ/mol from the main method on average (1.3% of their free energies' mean size).", "runs": "The runs below include those on rival forms, whose warnings needn't apply to the forms that are used."}, "results": [{"model": "with 12 outer waters", "equation": "[NbO(OH)₃(H₂O)₂] + NH₃ ⇌ [NbO(NH₃)(OH)₃(H₂O)] + H₂O", "known_error": "We found too few measured constants of this sort to check it. As a rough guide, this is the check of our binding constants. Against 553 binding constants that were measured, or follow from measured constants, ωB97M-V's values with 12 outer waters were 2.5 powers of ten off on average (50% of their mean size), with a mean error of +1.8.", "scatter": "Independent searches of one solute's outer waters scatter by about 6 kJ/mol, which here is a standard deviation of about 1.4 in the value.", "log₁₀ K of exchange": {"ωB97M-V": 3.0, "PBE0-D3(BJ)": 3.2, "r²SCAN-D4": 2.4, "CCSD(T)": 2.8}, "agreement": "The 4 methods agree in sign, and span 0.8, or 27% of ωB97M-V's value. They share the structures and the model of the water, whose errors aren't in that spread."}, {"model": "with no outer waters", "equation": "[NbO(OH)₃(H₂O)₂] + NH₃ ⇌ [NbO(NH₃)(OH)₃(H₂O)] + H₂O", "known_error": "We found too few measured constants of this sort to check it. As a rough guide, this is the check of our binding constants. Against 553 binding constants that were measured, or follow from measured constants, ωB97M-V's values with no outer waters were 9.3 powers of ten off on average (185% of their mean size), with a mean error of +9.3.", "log₁₀ K of exchange": {"ωB97M-V": 3.5, "PBE0-D3(BJ)": 3.9, "r²SCAN-D4": 3.1, "LC-ωPBE-D3(BJ)": 4.3, "CCSD(T)": 3.3}, "agreement": "The 5 methods agree in sign, and span 1.2, or 34% of ωB97M-V's value. They share the structures and the model of the water, whose errors aren't in that spread.", "in_another_continuum": {"ωB97M-V in C-PCM": 3.3}}], "free_energy's_parts_kJ_per_mol": {"ωB97M-V energy in a vacuum": -49.2, "ωB97M-V SMD solvation": 19.0, "B3LYP-D4 nuclear motion, with spin and symmetry": 10.1, "total with no outer waters": -20.1, "ωB97M-V change to the model with outer waters": 3.0, "total with 12 outer waters": -17.1}, "species": [{"species": "[NbO(OH)₃(H₂O)₂]", "spin": "singlet", "coordination_number": 6, "shape": "distorted octahedral", "opposite_each_other": ["H₂O and O", "H₂O and OH"], "bonds_to_the_centre": [{"donor": "O", "B3LYP-D4_lengths_Å": [1.738], "ωB97M-V_bond_orders": [1.81]}, {"donor": "OH", "B3LYP-D4_lengths_Å": [1.953, 1.971, 1.981], "ωB97M-V_bond_orders": [0.82, 0.78, 0.74]}, {"donor": "H₂O", "B3LYP-D4_lengths_Å": [2.306, 2.452], "ωB97M-V_bond_orders": [0.26, 0.17]}], "ωB97M-V_charges_e": {"Nb": 1.81, "OH, on average": -0.46, "O": -0.71, "H₂O, on average": 0.14}, "most_positive_proton": {"on": "O", "ωB97M-V_charge_e": 0.436, "B3LYP-D4_bond_length_Å": 0.971}, "ωB97M-V_levels_eV": {"highest filled": -10.739, "lowest empty": 0.61}, "ωB97M-V_dipole_D": 14.26, "ωB97M-V_SMD_solvation_energy_kJ_per_mol": -180.0, "CCSD_T1_diagnostic": 0.0206, "B3LYP-D4_zero_point_energy_kJ_per_mol": 235.9, "symmetry_number": 1, "searched": {"relaxations by the learned potential": 264, "constitutions ranked by DFT": 18, "forms that DFT began to relax": 6}, "other_forms": [{"form": "[NbO(OH)₃(H₂O)]", "spin": "singlet", "shape": "trigonal bipyramidal", "donors": {"O": 1, "OH": 3, "H₂O": 1}, "free_energy_above_it_with_no_outer_waters_kJ_per_mol": {"ωB97M-V": -0.7, "PBE0-D3(BJ)": -6.0, "r²SCAN-D4": 1.4, "LC-ωPBE-D3(BJ)": -3.2}}, {"form": "[NbO(OH)₃]", "spin": "singlet", "shape": "tetrahedral", "donors": {"OH": 3, "O": 1}, "free_energy_above_it_with_no_outer_waters_kJ_per_mol": {"ωB97M-V": -1.9, "PBE0-D3(BJ)": -12.2, "r²SCAN-D4": 1.2, "LC-ωPBE-D3(BJ)": -9.0}}], "forms_compared_with_outer_waters": {"about": "Each is from its own search, and as DFT left it. Their free energies are by ωB97M-V and the learned potential's vibrations, and are unsure by about 10 kJ/mol. ", "forms": [{"form": "[NbO(OH)₃(H₂O)₂]", "spin": "singlet", "shape": "octahedral", "donors": {"OH": 3, "O": 1, "H₂O": 2}, "free_energy_kJ_per_mol": 0}, {"form": "[NbO(OH)₃(H₂O)]", "spin": "singlet", "shape": "trigonal bipyramidal", "donors": {"OH": 3, "O": 1, "H₂O": 1}, "free_energy_kJ_per_mol": 29}]}, "its_clusters_with_outer_waters": [{"hydrogen_bonds_given_to_the_outer_waters": 7, "hydrogen_bonds_taken_from_them": 5, "ωB97M-V_charge_on_them_e": 0.13, "B3LYP-D4_bonds_to_the_centre_Å": {"O": [1.759], "OH": [1.932, 1.984, 1.989], "H₂O": [2.206, 2.498]}, "ωB97M-V_chemical_potential_less_that_with_no_outer_waters_kJ_per_mol": -8.4}, {"hydrogen_bonds_given_to_the_outer_waters": 7, "hydrogen_bonds_taken_from_them": 6, "ωB97M-V_charge_on_them_e": 0.07, "B3LYP-D4_bonds_to_the_centre_Å": {"O": [1.76], "OH": [1.939, 1.961, 2.013], "H₂O": [2.227, 2.421]}, "ωB97M-V_chemical_potential_less_that_with_no_outer_waters_kJ_per_mol": 0.2}]}, {"species": "NH₃", "spin": "singlet", "most_positive_proton": {"on": "N", "ωB97M-V_charge_e": 0.304, "B3LYP-D4_bond_length_Å": 1.023}, "ωB97M-V_most_negative_donor's_charge_e": -0.91, "ωB97M-V_levels_eV": {"highest filled": -10.225, "lowest empty": 1.528}, "ωB97M-V_dipole_D": 2.06, "ωB97M-V_SMD_solvation_energy_kJ_per_mol": -13.8, "CCSD_T1_diagnostic": 0.0081, "B3LYP-D4_zero_point_energy_kJ_per_mol": 88.7, "symmetry_number": 3, "searched": {"relaxations by the learned potential": 88, "constitutions ranked by DFT": 1, "forms that DFT began to relax": 1}, "its_clusters_with_outer_waters": [{"hydrogen_bonds_given_to_the_outer_waters": 0, "hydrogen_bonds_taken_from_them": 1, "ωB97M-V_charge_on_them_e": -0.11, "ωB97M-V_chemical_potential_less_that_with_no_outer_waters_kJ_per_mol": 13.4}, {"hydrogen_bonds_given_to_the_outer_waters": 0, "hydrogen_bonds_taken_from_them": 1, "ωB97M-V_charge_on_them_e": -0.12, "ωB97M-V_chemical_potential_less_that_with_no_outer_waters_kJ_per_mol": 7.4}, {"hydrogen_bonds_given_to_the_outer_waters": 1, "hydrogen_bonds_taken_from_them": 1, "ωB97M-V_charge_on_them_e": -0.1, "ωB97M-V_chemical_potential_less_that_with_no_outer_waters_kJ_per_mol": 12.0}]}, {"species": "[NbO(NH₃)(OH)₃(H₂O)]", "spin": "singlet", "coordination_number": 6, "shape": "distorted octahedral", "opposite_each_other": ["H₂O and O", "NH₃ and OH"], "bonds_to_the_centre": [{"donor": "NH₃", "B3LYP-D4_lengths_Å": [2.335], "ωB97M-V_bond_orders": [0.32]}, {"donor": "O", "B3LYP-D4_lengths_Å": [1.735], "ωB97M-V_bond_orders": [1.83]}, {"donor": "OH", "B3LYP-D4_lengths_Å": [1.968, 1.992, 1.993], "ωB97M-V_bond_orders": [0.79, 0.73, 0.73]}, {"donor": "H₂O", "B3LYP-D4_lengths_Å": [2.453], "ωB97M-V_bond_orders": [0.17]}], "ωB97M-V_charges_e": {"Nb": 1.81, "NH₃": 0.22, "OH, on average": -0.48, "H₂O": 0.11, "O": -0.7}, "most_positive_proton": {"on": "O", "ωB97M-V_charge_e": 0.429, "B3LYP-D4_bond_length_Å": 0.97}, "ωB97M-V_levels_eV": {"highest filled": -10.662, "lowest empty": 0.669}, "ωB97M-V_dipole_D": 11.11, "ωB97M-V_SMD_solvation_energy_kJ_per_mol": -144.1, "CCSD_T1_diagnostic": 0.0204, "B3LYP-D4_zero_point_energy_kJ_per_mol": 269.7, "symmetry_number": 1, "searched": {"relaxations by the learned potential": 264, "constitutions ranked by DFT": 14, "forms that DFT began to relax": 7}, "other_forms": [{"form": "[NbO(NH₃)(OH)₃]", "spin": "singlet", "shape": "trigonal bipyramidal", "donors": {"NH₃": 1, "OH": 3, "O": 1}, "free_energy_above_it_with_no_outer_waters_kJ_per_mol": {"ωB97M-V": 2.0, "PBE0-D3(BJ)": -4.8, "r²SCAN-D4": 1.6, "LC-ωPBE-D3(BJ)": -2.3}}], "B3LYP-D4_harmonic_wavenumbers_cm⁻¹": "100 105 115 130 145 163 167 183 202 210 228 235 247 276 299 302 345 478 519 527 571 585 611 619 623 655 930 1218 1560 1582 1587 3450 3560 3566 3760 3795 3799 3801 3840", "B3LYP-D4_atoms_Å": "Nb 0.000 0.000 0.000; N 0.538 1.900 -1.246; H 0.201 1.846 -2.211; H 0.156 2.760 -0.842; H 1.552 2.028 -1.297; O -0.041 -1.639 1.088; O 0.610 -0.866 -1.687; O 0.492 1.239 1.481; O 2.439 -0.175 0.206; O -1.698 0.266 -0.241; H 0.793 -2.033 1.388; H -0.056 -0.979 -2.382; H -0.212 1.812 1.820; H 2.947 -0.269 -0.615; H 2.882 0.525 0.711", "its_clusters_with_outer_waters": [{"hydrogen_bonds_given_to_the_outer_waters": 5, "hydrogen_bonds_taken_from_them": 4, "ωB97M-V_charge_on_them_e": 0.07, "B3LYP-D4_bonds_to_the_centre_Å": {"NH₃": [2.341], "O": [1.758], "OH": [1.927, 1.956, 2.037], "H₂O": [2.399]}, "ωB97M-V_chemical_potential_less_that_with_no_outer_waters_kJ_per_mol": 0.8}], "the_first_cluster's_B3LYP-D4_atoms_Å": "Nb 0.000 0.000 0.000; N 0.291 1.943 -1.273; H -0.188 1.879 -2.173; H -0.079 2.767 -0.793; H 1.273 2.136 -1.478; O 0.164 -1.680 0.929; O 0.308 -0.804 -1.846; O 0.514 1.216 1.443; O 2.390 0.060 -0.203; O -1.739 0.247 -0.061; H 0.891 -2.352 0.860; H -0.471 -1.280 -2.225; H 0.064 2.085 1.570; H 2.823 -0.163 -1.068; H 2.746 0.963 0.014; O 1.459 0.267 -3.973; H 0.960 -0.120 -3.194; H 1.136 -0.192 -4.762; O 2.289 2.870 -3.991; H 1.608 3.436 -3.598; H 1.898 1.962 -4.001; O -1.627 -2.350 -3.064; H -0.955 -2.959 -3.459; H -2.044 -1.910 -3.820; O 0.427 -3.995 -3.913; H 0.728 -3.833 -4.820; H 1.129 -3.608 -3.335; O 3.769 -0.271 -2.545; H 3.042 -0.144 -3.196; H 4.197 0.611 -2.502; O -2.913 2.700 0.092; H -2.942 3.079 -0.799; H -2.544 1.789 -0.027; O -0.860 3.609 1.673; H -1.614 3.388 1.072; H -0.399 4.345 1.242; O 4.429 2.461 -2.376; H 5.202 2.960 -2.678; H 3.684 2.707 -2.987; O 2.095 -2.792 -2.083; H 1.470 -2.024 -1.957; H 2.931 -2.377 -2.351; O 3.486 2.495 0.189; H 3.858 2.602 -0.721; H 2.826 3.199 0.279; O 2.184 -3.498 0.606; H 2.232 -3.341 -0.366; H 2.889 -2.922 0.979; O 3.859 -1.503 1.568; H 4.775 -1.492 1.254; H 3.374 -0.897 0.960"}], "run_times": ["a search by a learned potential (OrbMol-v2, with a cheap continuum), with single points by B3LYP-D4 in C-PCM water in PySCF, 4 runs (3 to 17 atoms): 18 to 141 s each on 8 vCPUs (AMD EPYC, Intel Xeon).", "relaxation of the likeliest forms by B3LYP-D4 in C-PCM water, in PySCF, 3 runs (14 to 15 atoms): 100 to 303 s each on 8 vCPUs (AMD EPYC, Intel Xeon).", "a search by a learned potential (OrbMol-v2, with a cheap continuum), with single points and forces by B3LYP-D4 in C-PCM water in PySCF, 2 runs (17 to 18 atoms): 160 to 168 s each on 8 vCPUs (Intel Xeon).", "relaxation of the likeliest forms by B3LYP-D4 in C-PCM water, in PySCF, 2 runs (3 to 4 atoms): 17 to 23 s each on 4 vCPUs (AMD EPYC).", "vibrations by B3LYP-D4 in C-PCM water, in PySCF, 5 runs (3 to 12 atoms): 5 to 340 s each on 4 vCPUs (AMD EPYC, Intel Xeon).", "def2-TZVPD single points in PySCF, in four functionals in SMD water, and in ωB97M-V also in C-PCM and a vacuum, 10 runs (3 to 15 atoms): 11 to 434 s each on 4 vCPUs (AMD EPYC, Intel Xeon).", "vibrations by B3LYP-D4 in C-PCM water, in PySCF, 2 runs (14 to 15 atoms): 190 to 299 s each on 16 vCPUs (AMD EPYC, Intel Xeon).", "a search for forms with more bound waters by a learned potential (OrbMol-v2, with a cheap continuum), with single points by B3LYP-D4 in C-PCM water in PySCF, 2 runs (17 to 18 atoms): 43 to 50 s each on 8 vCPUs (AMD EPYC).", "a search of outer waters by a learned potential (OrbMol-v2, with a cheap continuum), 8 runs (40 to 51 atoms): 322 to 1,132 s each on 32 vCPUs (AMD EPYC, Intel Xeon).", "relaxation with outer waters by B3LYP-D4 in C-PCM water, in PySCF, 13 runs (40 to 51 atoms): 252 to 1,544 s each on 16 vCPUs (AMD EPYC, Intel Xeon).", "a search of outer waters by a learned potential (OrbMol-v2, with a cheap continuum), with a closed-shell stand-in for the centre, 5 runs (44 to 51 atoms): 736 to 1,288 s each on 32 vCPUs (AMD EPYC, Intel Xeon).", "def2-TZVPD single points in PySCF, in three functionals in SMD water, 5 runs (44 to 51 atoms): 698 to 1,120 s each on 16 vCPUs (AMD EPYC, Intel Xeon).", "vibrations with outer waters by B3LYP-D4 in C-PCM water, in PySCF, 9 runs (40 to 51 atoms): 763 to 1,952 s each on 32 vCPUs (AMD EPYC, Intel Xeon).", "def2-TZVPD single points in PySCF, in three functionals in SMD water, 3 runs (40 atoms): 663 to 699 s each on 8 vCPUs (AMD EPYC)."]}